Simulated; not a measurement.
{"formula": "Mg3TeO6", "space_group": "R-3", "property": "point defect", "of": {"defect": "Sb on Te's site", "site": ["Te", "3a", 0, 0, 0]}, "method": {"name": "r²SCAN supercell at one k-point, searched from several starting structures in PBEsol, corrected for its size, and set against HSE06's band edges", "program": "VASP 6.6.1, with our DFT code for the band edges and the permittivity, and pydefect 0.10.1 for the correction", "known_error": "Twenty-four acceptors' levels were 0.26 eV from measured ones on average, and mostly too deep, and localised holes were up to 0.8 eV too deep; formation energies were 0.5 eV off for Schottky and Frenkel pairs, nearly all in halides, and a like calculation of neutral oxygen vacancies was 0.8 eV off."}, "notes": ["Charges from +1 to −1 were calculated, in a supercell of 80 atoms whose images lie 10.3 Å apart. There, at one mean-value k-point, away from Γ, VASP relaxed twelve defect structures with PBEsol, and then, with r²SCAN, the best at each charge that the defect held. A relaxation stops, often at its first step in the second functional, once it is predicted to gain under 4 meV more in the first or 8 meV in the second, and that gain is counted. One that runs out of steps may have up to 50 meV left. The size correction (after Kumagai and Oba) uses a static permittivity of 7.6 to 9.2 by axis. Of two sites it is on the one that is lowest at a charge of −1, by 0.08 eV in PBEsol. Its other charges were started only there, and on another site its levels may differ.", "The remaining notes are on the crystal's structure and ground state.", "The gap in r²SCAN is typically 20 to 30% too narrow, by our tests."], "caution": "Some of these results are doubtful; see the notes after them.", "values": {"host_band_gap_eV": 5.1, "stable_charges": [0, -1], "further_charges_may_be_stable": true, "transition_levels": [{"charges": "0/-1", "above_valence_band_eV": 1.51, "below_conduction_band_eV": 3.59, "kind": "hole localised at the defect"}], "formation_energy_with_fermi_level_at_valence_band_top_eV": {"+1": 2.04, "0": 1.63, "-1": 3.14}, "formation_energy_with_fermi_level_in_mid_gap_eV": 0.59, "growth_for_these_energies": {"favours_the_defect": "most", "chemical_potentials_from_elements_at_0_K_eV": {"Sb": -3.17, "Te": -2.23}, "in_equilibrium_with": ["O₂ gas at 1000 K and 1 bar", "solid MgO from the Materials Project", "solid Mg₄Sb₂O₉ from Alexandria"]}, "unpaired_electrons": {"0": 1, "-1": 0}, "capture_of_a_carrier": {"charge_before": 0, "captures": "electron", "zero_phonon_line_eV": 3.59, "relaxation_energy_eV": 1.4, "mean_phonon_energy_meV": 62, "huang_rhys_factor": 22.7, "classical_barrier_to_nonradiative_capture_eV": 0.85, "emission_peak_if_radiative_eV": 2.19, "emission_width_at_300_K_eV": 0.76}}, "structure": {"cell": {"a": 8.6, "c": 10.323}, "sites": [["Mg", "18f", 0.0404, 0.2654, 0.2111], ["Te", "3a", 0, 0, 0], ["Te", "3b", 0, 0, 0.5], ["O", "18f", 0.025, 0.1857, 0.8844], ["O", "18f", 0.0291, 0.2017, 0.4006]], "relaxed_in": "r²SCAN", "starting_structure": "a calculated one from the Materials Project"}, "ground_state": {"method": "r²SCAN", "program": "our DFT code", "energy_above_hull_meV_per_atom": 0, "magnetic_order": "none"}, "notes_on_the_results": {"notes": ["Aligned by the mean electrostatic potential, HSE06's valence-band top lies 0.86 eV below r²SCAN's, and its conduction-band bottom 0.29 eV above r²SCAN's, whose gap is 3.95 eV with the supercell's settings. These values leave out spin–orbit coupling, which hardly changes the ground state's gap. Unless it is said below, a deep level stays put while those edges move, so its depth changes by that edge's shift.", "At the level (0/−1) the hole is localised on a pair of O that were 2.65 Å apart. Its energy is taken from the orbital that it empties, in the distorted cell with that orbital filled, since r²SCAN would spread it out, and moves with the valence-band top from r²SCAN to HSE06. It isn't known whether the defect can turn positive, since no starting structure put a second hole into the first one's distortion.", "At a charge of −1, it has 6 O at 1.97 Å, where Te had 6 O at 1.92 Å. At a charge of 0 the defect has the localised hole. It is shared by two O, which close from 2.65 to 2.39 Å and hold 45% and 42% of its orbital.", "At a charge of +1 it or the atoms near it can rearrange, but the best such structure that was found misses being stable by 0.41 eV where it comes nearest: it has 6 O at 1.90 to 2.09 Å, where Te had 6 O at 1.92 Å.", "At a charge of 0 the defect can capture an electron from the conduction-band bottom, which frees 3.59 eV. The atoms then move, by 2.0 amu^½ Å in mass-weighted distance, and give 1.40 eV to phonons, so the emission peaks at 2.19 eV. Of that relaxation, 0.40 eV is the correction for the cell's size, mostly for the ions' polarisation beyond it. The motion and its forces are only those within the cell. By the forces that set off that motion, the phonons' mean energy is 62 meV, and so the Huang–Rhys factor is 23. That makes the band 0.69 eV wide at half its height in the cold, and 0.76 eV at 300 K. The two states' parabolas cross 0.85 eV up, which is the classical barrier to capture without light. Any error in HSE06's gap passes into these energies. Stiff modes rule the phonons' mean energy, so the Huang–Rhys factor is a lower bound. The electron is taken from its band's edge, though by this method it first traps itself in this crystal, by 0.49 eV, which would lower the zero-phonon line by as much. In our tests in GaN, this method's emission peaks were 0.15 to 0.9 eV too low.", "By this method a hole also traps itself in the perfect crystal, by 0.80 eV, so no more than the rest of its depth binds it to the defect.", "O₂ is taken as no richer than at 1000 K and 1 bar, and all else is at 0 K. With the Fermi level less than 1.96 eV below the conduction-band bottom its energy is below zero, so it would form until it had pushed the Fermi level back.", "Only the nearest neighbours are listed, so longer bonds may be left out. HSE06 often makes so wide a gap too narrow, by a few tenths of an eV or, in the widest, by over 2 eV, so levels may lie further from one edge or both than is given, and one just inside the true gap may be missed. The edges' error also passes into the formation energies of charged states, and of those with a shallow or localised carrier.", "The remaining notes are on the crystal's structure and ground state.", "Learned potentials relaxed some other structures of this formula and put them higher, and DFT didn't calculate them, so one may still be lower."]}, "run_times": {"this_property": ["Our DFT code, r²SCAN single point (20 atoms, 54 k-points): 5 s on 4 vCPUs (AMD EPYC 9R45).", "Our DFT code, HSE06 single point with band energies (20 atoms, 3×3×3 k-mesh, bands at 2 k-points): 34 s on 16 vCPUs (AMD EPYC).", "Our DFT code, r²SCAN single point with band energies (20 atoms, 108 k-points, bands at 4 k-points): 10 s on 4 vCPUs (AMD EPYC).", "Our DFT code, r²SCAN DFPT Γ-point phonons, permittivity and Born charges with their ground state (20 atoms, 54 k-points, further k-points of its own for the field's response): 30 s on 16 vCPUs (AMD EPYC).", "pydefect, finite-size charge corrections, 17 runs: 2 to 3 s each on 4 vCPUs (AMD EPYC), summing to 41 s.", "Its runs, timed or not, include those on the perfect crystal, and any on an element, but not those behind its hull of competing phases."]}}